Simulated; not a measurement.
{"formula": "SrMgNiH4", "space_group": "P2_13", "property": "band gap under pressure", "method": {"name": "r²SCAN, from cells of slightly less and more volume with the shape and atoms relaxed, at 0 K", "program": "dft", "known_error": "In our tests of r²SCAN on nine mostly stiff crystals without moments, the gap's dE/d ln V was on average 1.0 eV from the measured one and its dE/dP 7 meV per GPa, though a soft crystal's error per GPa can be many times that."}, "notes": ["The remaining notes are on the crystal's structure and ground state.", "The gap in r²SCAN is typically 20 to 30% too narrow, by our tests."], "caution": "Some of these results are doubtful; see the notes after them.", "structure": {"cell": {"a": 6.873}, "sites": [["Sr", "4a", 0.337, 0.337, 0.337], ["Mg", "4a", 0.652, 0.652, 0.652], ["Ni", "4a", 0.0612, 0.0612, 0.0612], ["H", "4a", 0.9279, 0.9279, 0.9279], ["H", "12b", 0.0398, 0.5816, 0.2337]], "relaxed_in": "r²SCAN", "starting_structure": "a measured one, of the deuterated compound, from the Crystallography Open Database"}, "values": {"gap_slope_with_pressure_meV_per_GPa": 4.5, "gap_slope_with_log_volume_eV": -0.23, "least_direct_gap_slope_with_log_volume_eV": -1.0, "hydrostatic_bulk_modulus_GPa": 52.2}, "ground_state": {"method": "r²SCAN", "program": "dft", "energy_above_hull_meV_per_atom": 0, "band_gap_eV": 2.11, "magnetic_order": "none"}, "notes_on_the_results": {"notes": ["With 2% less and more volume (steps of 0.02 in ln V), and the shape and atoms relaxed, the pressure changes by +1.10 and −0.99 GPa, which is a bulk modulus of 52.2 GPa.", "The r²SCAN gap changes by +5 meV when squeezed and by −4 meV when stretched, so dE/d ln V is −0.23 eV and dE/dP is 4.5 meV per GPa.", "The least direct gap changes by +20 meV when squeezed and by −20 meV when stretched, so its dE/d ln V is −1.00 eV and its dE/dP is 19.1 meV per GPa.", "A slope of under 1 eV in the volume is within the method's error, so even its sign is unsure."]}, "run_times": {"this_property": ["r²SCAN relaxation in a fixed cell, 3 runs (28 atoms, 128 k-points): from 16 s (3 steps) to 21 s (4 steps) on 16 vCPUs (AMD EPYC), summing to 57 s.", "r²SCAN single point with band energies, 3 runs (28 atoms, 32 k-points, bands at 19 k-points): 18 to 25 s each on 4 vCPUs (AMD EPYC), summing to 66 s.", "Together these used 20 vCPU-minutes."]}}